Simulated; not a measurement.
{"property": "capture of carriers at a defect's level", "host": "rock-salt MgO", "formula": "MgO", "space_group": "Fm-3m", "defect": "Sn on a site of Mg", "symbol": "Sn_Mg", "level": "(+2/+1)", "series": ["Capture at the levels of Sn_Mg in rock-salt MgO", "Capture at the (+2/+1) level of Sn_Mg in rock-salt MgO, alone and with a neighbouring defect", "Capture at the (+2/+1) level of defects on a site of Mg in rock-salt MgO", "Capture at the (+2/+1) level of Sn on a cation's site, in several hosts"], "method": "Every value is calculated by DFT, and not measured, in our plane-wave PAW DFT code. Each is under its method's name: the screened hybrid HSE06; DD-r²SCAN, which is r²SCAN with a share of 1/ε∞ = 0.333 of unscreened exact exchange; the middle-range hybrid HISS; or plain r²SCAN, whose gap is too narrow. The cell has 160 sites, on r²SCAN's lattice, with one mean-value k-point and smooth cutoffs centred on 510 eV (HSE06 and HISS) and 540 eV (DD-r²SCAN and r²SCAN). Each charge's start came from a search of many sites, shapes and spins in r²SCAN and HSE06. HSE06 relaxed those starts. To find two states that a downhill path joins, one charge's structure is then given the other charge and relaxed. Each method relaxed both states at those spins, and followed each along the line through the minima, with closed shells kept unpolarised. Lower electronic states were searched for at both minima's structures, and not at the other points. The points take a looser SCF tolerance than the default, which moved a test's energy by under 0.2 meV. Where the carrier leaves its orbital on the defect, the difference of the two curves is extended as a straight line. Levels have Kumagai and Oba's correction (Phys. Rev. B 89, 195205), and count from that method's own band edges. The ions beyond the cell are added, as a second vibration that a point charge displaces, to the relaxation energies, Huang–Rhys factors, light, barriers and cross-sections. Cross-sections follow Alkauskas, Yan and Van de Walle (Phys. Rev. B 90, 075202), on each method's anharmonic curves. All take HSE06's electron–phonon coupling with the bands within 26 meV of the edge, uncorrected for the cell's charge, and a point charge's Sommerfeld factor at HSE06's harmonic mean mass. That analysis is by our own code. There is no spin–orbit coupling, dispersion term, vibrational entropy or narrowing of the gap by vibrations.", "lab_check": {"result": "This kind missed most of the marks that were set before it was compared with measurements. Only its levels passed. The figures are HSE06's, mostly for Si, Ge and GaN, and no gate oxide or silicon nitride was checked.", "levels": "Passed in HSE06 and DD-r²SCAN, and missed in the other two. 55 of 57 were found, and missed by 0.13 eV on average (10% of the gap), and by up to 0.67. DD-r²SCAN's missed by 0.13, HISS's by 0.18 and r²SCAN's by 0.28. Differences within a host missed by 0.14 eV, which is 90% of their mean size, though those over 0.2 eV had the right sign in 93% of pairs. The only three in oxides (Ga₂O₃ and ZnO) were all about 0.4 eV too shallow (34 to 71% of their depth). HSE06's gaps of GaN and AlN are 8% too narrow, and the other hybrids' 5 to 16% too wide. Oxides' gaps may be further off.", "relaxation_energies": "Missed. 20 were too large by 0.17 eV on average (53% of the measured mean), as an offset and not a factor, and the other hybrids' were larger still. In GaN about 0.07 eV of that comes from how the measured ones are defined. Changes within a host were good to 28%, and those over 0.1 eV had the right sign in 96% of pairs. Ten phonon energies were 37% too low, largely as they leave out the ions beyond the cell.", "light": "Missed. All 16 energies were too low, by 0.45 eV on average (17%; DD-r²SCAN's missed by 12% and HISS's by 11%) and by up to 1.3 in ZnO, though changes over 0.2 eV within a host all had the right sign. Ten widths in GaN were within 11% on average, but their order was unreliable.", "cross_sections": "Missed badly. 30 of 44 got a value. The 16 that release under three times their relaxation energy were off by a median factor of 10, and by up to 10⁵. The other 14 were off by a median factor of about 6,000, and by up to 10¹⁰ or more, nearly all too low, as were all 7 at attractive centres.", "barriers": "Missed. The cross-sections' own had a value for only 11, which missed by 0.02 eV on average, or as much as their size. Of the 16 classical barriers on the curves, 8 were under 0.1 eV, and the rest were 0.12 to 2.3 eV. So a high barrier or a small cross-section here doesn't show that the real capture is slow."}, "known_error": "A random sample, of 69 levels of 25 defects, was repeated in HSE06 in a cell about twice as large, at one k-point. In gaps over 2 eV the levels moved by 0.3% of the gap on average, the relaxation energies by 1.5% of their mean and the barriers by 5% of theirs. In narrower gaps those were 1.3%, 7% and 27%, the last mostly in a few cases. Cross-sections typically moved under twofold, but at worst by over 10⁵ (in Ge). By the later, fuller set of those repeats, about one in nine distances between the minima, and one in seven Huang–Rhys factors, moved by 10% or more. Searching 26 crossings in all coordinates changed their barriers by about 20% of their mean, and lowered 5 by over 0.1 eV. In a small cell, VASP's HSE06 repeated 172 sums of the two relaxation energies to 0.3% of their mean in the wider gaps, and to 0.5% in the narrower. In one more it ended in another electronic state, and was 55% higher. A barrier that rests on an extended curve is rough. Searching 47 defects again, with three times the random moves, found a state that was over 0.1 eV lower at 5 of their 154 stable charges (3%), all in oxides.", "definitions": "Q is the mass-weighted distance along the straight line from the higher charge's minimum (x = 0) to the lower's (x = 1). A charge's relaxation energy is its energy at the other's structure above its own minimum. Its phonon energy is from the cell's curvature along Q about that minimum, and its Huang–Rhys factor counts the phonons in its relaxation. A barrier on the curves is the least classical energy at which the two states meet, with the carrier at its band's edge. Tunnelling or a crossing off the line can make a real activation energy far lower, and a repulsive centre's field adds to it. Marcus's is (released − λ)²/4λ, for the mean relaxation energy λ, where the two are within twofold. A capture is inverted if it releases more than the final charge's relaxation energy. Light's energies are vertical ones, between the level and that band's edge. They're given where they lie in the gap and both charges keep the carrier on the defect, and don't show that it glows. A width is at half height, for a Gaussian. It takes one vibration along the line for all those in the cell, and so is narrower than they would give wherever soft and stiff ones both take part. A cross-section is for direct capture by many phonons alone, into one final structure, and is the coefficient over √(3kT/m), with the density-of-states mass. It leaves out capture through excited or hydrogen-like states, other vibrations, Auger capture and light, so a real one can be far larger. The carrier is taken to be in its band, though many oxides trap holes by themselves. A host's atom between the sites, with an empty site beside it, has sometimes just swung aside by about 1 Å, with its bonds whole. A small v is a vacancy.", "notes_with_values_in_HSE06_unless_they_name_another_method": ["Some of these results are doubtful; see the notes after them."], "band_gap_eV": {"HSE06": 6.54, "DD-r²SCAN": 8.62, "HISS": 7.81, "r²SCAN": 5.69}, "level_above_valence_band_eV": {"HSE06": 4.64, "DD-r²SCAN": 6.01, "HISS": 5.57, "r²SCAN": 3.82}, "distance_between_the_minima_u½Å": {"HSE06": 1.32, "DD-r²SCAN": 1.38, "HISS": 1.38, "r²SCAN": 1.31}, "longest_move_of_an_atom_Å": {"HSE06": 0.13, "DD-r²SCAN": 0.13, "HISS": 0.13, "r²SCAN": 0.13}, "part_of_each_relaxation_energy_from_ions_beyond_the_cell_eV": 0.42, "states": [{"charge": 2, "net_spin_μB": 0, "structure_in_HSE06": "One Sn lies on a 6-fold site of Mg, with 6 O at 2.06 Å.", "relaxation_energy_eV": {"HSE06": 1.66, "DD-r²SCAN": 1.82, "HISS": 1.85, "r²SCAN": 1.6}, "phonon_energy_meV": {"HSE06": 81, "DD-r²SCAN": 83, "HISS": 83, "r²SCAN": 80}, "Huang_Rhys_factor": {"HSE06": 20.0, "DD-r²SCAN": 22.0, "HISS": 22.0, "r²SCAN": 19.0}}, {"charge": 1, "net_spin_μB": 1, "structure_in_HSE06": "One Sn lies on a 6-fold site of Mg, with 6 O at 2.18 Å.", "relaxation_is_a_rough_one_from_an_extended_curve_in": "HSE06 and r²SCAN", "relaxation_energy_eV": {"HSE06": 1.5, "DD-r²SCAN": 1.65, "HISS": 1.69, "r²SCAN": 1.45}, "phonon_energy_meV": {"HSE06": 75, "DD-r²SCAN": 77, "HISS": 78, "r²SCAN": 74}, "Huang_Rhys_factor": {"HSE06": 19.0, "DD-r²SCAN": 21.0, "HISS": 21.0, "r²SCAN": 19.0}}], "electron_capture": {"reaction": "Sn_Mg(+2) + e⁻ → Sn_Mg(+1)", "centre": "attractive", "energy_released_eV": {"HSE06": 1.9, "DD-r²SCAN": 2.61, "HISS": 2.24, "r²SCAN": 1.87}, "barrier_rests_on_an_extended_curve_in": "HSE06, DD-r²SCAN, HISS and r²SCAN", "barrier_on_the_curves_eV": {"HSE06": 0.03, "HISS": 0.07, "r²SCAN": 0.04}, "Marcus's_barrier_eV": {"HSE06": 0.02, "DD-r²SCAN": 0.11, "HISS": 0.03, "r²SCAN": 0.02}, "emitted_light_eV": {"DD-r²SCAN": 0.96, "HISS": 0.56}, "its_width_at_0_K_eV": {"DD-r²SCAN": 0.73}, "absorbed_light_that_frees_the_carrier_eV": {"HSE06": 3.56, "DD-r²SCAN": 4.43, "HISS": 4.09, "r²SCAN": 3.47}, "doubts_on_the_cross_section": "A value over 1.2e-13 cm² passes what s-wave scattering allows at 300 K, so it only shows that the capture is very fast.", "direct_multiphonon_cross_section_at_300_K_cm²": {"HSE06": 3.6e-12, "DD-r²SCAN": 2.4e-13, "HISS": 2.2e-12, "r²SCAN": 3.2e-12}, "its_range_among_the_hybrids_in_decades": 1.2, "in_HSE06": {"coupling_eV_per_u½Å": 0.46, "coupling_taken_at": "Sn_Mg(+1)", "Sommerfeld_factor_at_300_K": 20.0, "coefficient_at_300_K_cm³_per_s": 7.1e-05, "cross_section_cm²": {"150 K": 7.1e-12, "450 K": 2.5e-12}, "its_activation_energy_near_300_K_eV": -0.02}}, "hole_capture": {"reaction": "Sn_Mg(+1) + h⁺ → Sn_Mg(+2)", "centre": "repulsive", "energy_released_eV": {"HSE06": 4.64, "DD-r²SCAN": 6.01, "HISS": 5.57, "r²SCAN": 3.82}, "barrier_on_the_curves_eV": {"DD-r²SCAN": "over 2.5"}, "Marcus's_barrier_eV": {"HSE06": 1.48, "DD-r²SCAN": "over 2.5", "HISS": 2.04, "r²SCAN": 0.87}, "emitted_light_eV": {"HSE06": 2.98, "DD-r²SCAN": 4.2, "HISS": 3.72, "r²SCAN": 2.22}, "its_width_at_0_K_eV": {"HSE06": 0.84, "DD-r²SCAN": 0.88, "HISS": 0.89, "r²SCAN": 0.82}, "absorbed_light_that_frees_the_carrier_eV": {"DD-r²SCAN": 7.66, "HISS": 7.25}, "doubts_on_the_cross_section": "The coupling along the line is very weak, as it is where symmetry forbids it, so other vibrations, or a band just past the edge, may carry the capture.", "direct_multiphonon_cross_section_at_300_K_cm²": {"HSE06": "under 1e-24", "DD-r²SCAN": "under 1e-24", "HISS": "under 1e-24", "r²SCAN": "under 1e-24"}, "in_HSE06": {"coupling_eV_per_u½Å": 0.0006, "coupling_taken_at": "Sn_Mg(+1)", "Sommerfeld_factor_at_300_K": 0.0013}}, "agreement_between_methods": {"the_level_lies": {"in the gap's upper half": "HSE06, DD-r²SCAN, HISS and r²SCAN"}, "the_lower_barrier_on_the_curves_is": {"the electron's": "HSE06, DD-r²SCAN, HISS and r²SCAN"}, "the_electron's_capture_is": {"inverted": "HSE06, DD-r²SCAN, HISS and r²SCAN"}, "the_hole's_capture_is": {"inverted": "HSE06, DD-r²SCAN, HISS and r²SCAN"}, "range_of_λ_among_the_hybrids_as_percent_of_its_mean": 11}, "atoms_in_HSE06": {"orbital_that_takes_the_carrier": "By Löwdin's projections at x = 0.5 and one k-point, which can make like atoms differ, it has 39% on Sn1 (mostly s), 7% on O1 (mostly p), 6% on O2 (mostly p), 7% on O6 (mostly p), 6% on O4 (mostly p) and 6% on O5 (mostly p), and 3% on the half of the atoms that is furthest from the defect.", "bonds_and_near_distances_that_change_most_Å_from_+2_to_+1": ["Mg6–O5 2.203 → 2.070", "O6–Mg5 2.202 → 2.069", "Mg1–O1 2.201 → 2.068", "Mg3–O4 2.201 → 2.068", "Mg4–O2 2.201 → 2.069", "O3–Mg2 2.201 → 2.068"], "columns": "atom | place at x = 0, in Å from the defect's middle | move to x = 1, in Å | moments at x = 0 and 1, in μB | Bader charges likewise", "nearest_atoms": ["Sn1 | 0.00 0.00 0.00 | 0.00 0.00 0.00 | 0.00 0.32 | 2.52 1.94", "O1 | 0.00 0.00 2.06 | 0.00 0.00 0.13 | 0.00 0.09 | -1.60 -1.64", "O2 | 0.00 0.00 -2.06 | 0.00 0.00 -0.13 | 0.00 0.09 | -1.60 -1.64", "O3 | 2.06 0.00 0.00 | 0.13 0.00 0.00 | 0.00 0.09 | -1.60 -1.64", "O4 | -2.06 0.00 0.00 | -0.13 0.00 0.00 | 0.00 0.09 | -1.60 -1.64", "O5 | 0.00 2.06 0.00 | 0.00 0.13 0.00 | 0.00 0.09 | -1.60 -1.64", "O6 | 0.00 -2.06 0.00 | 0.00 -0.13 0.00 | 0.00 0.09 | -1.60 -1.64", "Mg1 | 0.00 0.00 4.26 | 0.00 0.00 -0.01 | 0.00 0.01 | 1.74 1.74", "Mg2 | 4.26 0.00 0.00 | -0.01 0.00 0.00 | 0.00 0.01 | 1.74 1.74", "Mg3 | -4.26 0.00 0.00 | 0.01 0.00 0.00 | 0.00 0.01 | 1.74 1.74", "Mg4 | 0.00 0.00 -4.26 | 0.00 0.00 0.01 | 0.00 0.01 | 1.74 1.74", "Mg5 | 0.00 -4.26 0.00 | 0.00 0.01 0.00 | 0.00 0.01 | 1.74 1.74", "Mg6 | 0.00 4.26 0.00 | 0.00 -0.01 0.00 | 0.00 0.01 | 1.74 1.74"]}, "curves_in_HSE06": {"columns": "x | Q in u½Å | the cell's energy in eV above its own minimum, of Sn_Mg(+2) | of Sn_Mg(+1). Brackets mark a point that the curve leaves out, as one charge's electrons are changing their state there or before it, and a dash one that wasn't obtained.", "points": ["-1.27 | -1.68 | 2.622 | –", "-0.95 | -1.26 | 1.418 | –", "-0.64 | -0.85 | 0.616 | (2.211)", "-0.33 | -0.43 | 0.152 | (1.588)", "0.00 | 0.00 | 0.000 | (1.027)", "0.25 | 0.33 | 0.084 | 0.618", "0.50 | 0.66 | 0.325 | 0.285", "0.75 | 0.99 | 0.714 | 0.073", "1.00 | 1.32 | 1.240 | 0.000", "1.35 | 1.79 | 2.188 | 0.144", "1.71 | 2.27 | 3.429 | 0.602", "2.08 | 2.76 | 4.963 | 1.402", "2.47 | 3.27 | 6.843 | 2.605"]}, "host_crystal": {"primitive_cell_Å": ["2.1019 -2.1019 0.0000", "-2.1019 0.0000 -2.1019", "2.1019 2.1019 0.0000"], "supercell_matrix": [[1, 4, 5], [-1, -2, 3], [3, -2, -1]], "nearest_image_Å": 12.6, "means_over_directions_in_r²SCAN": {"optical_permittivity": 3.01, "static_permittivity": 9.8, "mean_longitudinal_optical_phonon_meV": 89}, "masses_of_one_band_and_valley_in_HSE06": {"electron": {"density_of_states": 0.36, "harmonic_mean": 0.36}, "hole": {"density_of_states": 2.3, "harmonic_mean": 0.86}}}, "notes_on_the_results": {"notes_with_values_in_HSE06_unless_they_name_another_method": ["Sn_Mg(+1) is never the lowest charge (a negative U), by at least 0.16 eV: +2 and 0 are equal at 4.48 eV from the valence band's edge."]}, "run_times": ["HSE06 relaxation and search for lower electronic states in our DFT code, 3 runs (160 atoms): 18 to 21 s each on one H100.", "HSE06 in our DFT code: both charges' relaxations, the points of both curves, and the searches for lower electronic states (160 atoms): 160 s on one H100.", "HSE06 relaxation of the perfect supercell, and band edges in the primitive cell, in our DFT code (160 atoms): 14 s on one H200.", "HSE06 electron–phonon couplings with the band edges in our DFT code (160 atoms): 110 s on one H100.", "DD-r²SCAN in our DFT code: both charges' relaxations, the points of both curves, and the searches for lower electronic states (160 atoms): 177 s on one H100.", "DD-r²SCAN relaxation of the perfect supercell, and band edges in the primitive cell, in our DFT code (160 atoms): 20 s on one H200.", "HISS in our DFT code: both charges' relaxations, the points of both curves, and the searches for lower electronic states (160 atoms): 286 s on one H100.", "HISS relaxation of the perfect supercell, and band edges in the primitive cell, in our DFT code (160 atoms): 35 s on one H200.", "r²SCAN in our DFT code: both charges' relaxations, the points of both curves, and the searches for lower electronic states (160 atoms): 554 s on 32 vCPUs (Intel Xeon 6975P-C).", "r²SCAN relaxation of the perfect supercell, and band edges in the primitive cell, in our DFT code (160 atoms): 13 s on 32 vCPUs (AMD EPYC)."]}